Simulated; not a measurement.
{"material": "amorphous Ca₀.₇Si₀.₃O₁.₃ on GaN", "family": "amorphous insulators on GaN and silicon carbide", "design": {"channel": "GaN", "host": "Ca", "guest": "Si", "share": 0.3, "nitrogen": 0}, "what": "one periodic stack of amorphous Ca₀.₇Si₀.₃O₁.₃ and GaN(0001), with two interfaces", "formula": "Ca35Ga120H18N120O74Si15", "method": "Quenched from the melt with the learned potential PET-MAD, and partly relaxed in r²SCAN with the channel's inner planes held. The barriers use this stack's line-up, HSE06 edges for the channel, and dielectric-dependent PBE0 edges for the vibrating glass. The channel is two mirrored halves, whose backs are capped with hydrogen and face each other across a gap.", "check_against_measurements": {"summary": "Barriers for holes were compared with 18 photoemission values from three groups, mostly of simple oxides on GaN. A change of insulator within one group's values was 0.63 eV off, against 1.03 eV for predicting no change, but among the metal oxides alone it was hardly better than predicting no change. Barriers for electrons failed the same check (1.6 eV off, no better than no change), and oxynitrides, the interface's own dipole and the other properties are unchecked.", "properties": {"barrier for holes": {"bar": "missed, with an error in a change of 0.63 eV, where 0.5 was allowed and predicting no change gives 1.03", "least_change_taken_as_resolved": "0.65 eV"}}, "failed": {"barrier for electrons": "an error in a change of 1.63 eV, against a bar of 0.50 and 1.60 for predicting no change"}}, "known_limit": "Against 12 measured cases on GaN and SiC, ten of this method's conduction edges were within about 0.8 eV, as often high as low. MgO's was about 3 eV too low, and that of an oxide of Al and Ti 1.5 eV too high. So a change in the barrier for electrons between insulators was no better than predicting none.", "caveats": ["By our own rule, a cell is partly crystallised if its cations' strongest Bragg peak is over half a perfect crystal's. Glassy ones have 0.15 to 0.4 of it, and some lie between.", "The hybrid's gaps of these glasses can miss those of real films by about 2 eV either way. Silica's is 9.9 eV against a measured 8.9 (Afanas'ev and Stesmans, 2000), and MgO's barriers on GaN are 2.3 eV for holes and 0.1 for electrons, against a measured 1.2 and 2.8 (Supardan and colleagues, 2019)."], "quench_ps": 13.8, "partly_crystallised": false, "strongest_bragg_peak_of_the_cations": 0.171, "barriers_ev": {"electrons": 2.14, "holes": 1.042}, "r2scan_gap_at_one_k_point_ev": 2.005, "largest_force_left_ev_angstrom": 0.15, "structure_from_learned_potential": {"lattice_angstrom": [[9.567, 5.524, 0.0], [-9.567, 5.524, 0.0], [0.0, 0.0, 48.744]], "sites_fractional": [["Ga", 0.9984, 0.5, 0.5777], ["Ga", 0.1661, 0.8329, 0.5775], ["Ga", 0.0014, 0.9981, 0.5767], ["Ga", 0.1646, 0.3348, 0.5786], ["Ga", 0.3342, 0.6672, 0.5761], ["Ga", 0.3326, 0.1722, 0.5773], ["Ga", 0.4982, 0.4976, 0.5671], ["Ga", 0.667, 0.8412, 0.5776], ["Ga", 0.4941, 0.9984, 0.5642], ["Ga", 0.6595, 0.3219, 0.5762], ["Ga", 0.8272, 0.6647, 0.5781], ["Ga", 0.8372, 0.1658, 0.5772], ["N", 0.1664, 0.6657, 0.5631], ["N", 0.3286, 0.0034, 0.562], ["N", 0.1654, 0.1686, 0.563], ["N", 0.331, 0.4988, 0.5621], ["N", 0.4994, 0.8329, 0.5611], ["N", 0.5011, 0.3323, 0.5611], ["N", 0.6636, 0.6709, 0.5631], ["N", 0.8346, 0.9991, 0.5627], ["N", 0.6678, 0.1623, 0.5612], ["N", 0.8271, 0.4957, 0.5641], ["N", 0.9966, 0.8277, 0.5632], ["N", 0.9984, 0.3344, 0.5632], ["Ga", 0.1658, 0.6663, 0.5232], ["Ga", 0.3285, 0.0001, 0.5214], ["Ga", 0.1658, 0.1672, 0.5233], ["Ga", 0.3299, 0.4989, 0.5218], ["Ga", 0.5004, 0.83, 0.5211], ["Ga", 0.5002, 0.3309, 0.5213], ["Ga", 0.6693, 0.6696, 0.5221], ["Ga", 0.8343, 0.0005, 0.523], ["Ga", 0.6707, 0.1693, 0.5211], ["Ga", 0.8335, 0.5001, 0.5236], ["Ga", 0.9993, 0.8327, 0.5233], ["Ga", 0.0002, 0.3339, 0.5233], ["N", 0.0, 0.5, 0.5092], ["N", 0.1667, 0.8333, 0.5092], ["N", 0.0, 0.0, 0.5092], ["N", 0.1667, 0.3333, 0.5092], ["N", 0.3333, 0.6667, 0.5092], ["N", 0.3333, 0.1667, 0.5092], ["N", 0.5, 0.5, 0.5092], ["N", 0.6667, 0.8333, 0.5092], ["N", 0.5, 0.0, 0.5092], ["N", 0.6667, 0.3333, 0.5092], ["N", 0.8333, 0.6667, 0.5092], ["N", 0.8333, 0.1667, 0.5092], ["Ga", 0.0, 0.5, 0.469], ["Ga", 0.1667, 0.8333, 0.469], ["Ga", 0.0, 0.0, 0.469], ["Ga", 0.1667, 0.3333, 0.469], ["Ga", 0.3333, 0.6667, 0.469], ["Ga", 0.3333, 0.1667, 0.469], ["Ga", 0.5, 0.5, 0.469], ["Ga", 0.6667, 0.8333, 0.469], ["Ga", 0.5, 0.0, 0.469], ["Ga", 0.6667, 0.3333, 0.469], ["Ga", 0.8333, 0.6667, 0.469], ["Ga", 0.8333, 0.1667, 0.469], ["N", 0.1667, 0.6667, 0.4559], ["N", 0.3333, 1.0, 0.4559], ["N", 0.1667, 0.1667, 0.4559], ["N", 0.3333, 0.5, 0.4559], ["N", 0.5, 0.8333, 0.4559], ["N", 0.5, 0.3333, 0.4559], ["N", 0.6667, 0.6667, 0.4559], ["N", 0.8333, 1.0, 0.4559], ["N", 0.6667, 0.1667, 0.4559], ["N", 0.8333, 0.5, 0.4559], ["N", 0.0, 0.8333, 0.4559], ["N", 1.0, 0.3333, 0.4559], ["Ga", 0.1667, 0.6667, 0.4158], ["Ga", 0.3333, 1.0, 0.4158], ["Ga", 0.1667, 0.1667, 0.4158], ["Ga", 0.3333, 0.5, 0.4158], ["Ga", 0.5, 0.8333, 0.4158], ["Ga", 0.5, 0.3333, 0.4158], ["Ga", 0.6667, 0.6667, 0.4158], ["Ga", 0.8333, 1.0, 0.4158], ["Ga", 0.6667, 0.1667, 0.4158], ["Ga", 0.8333, 0.5, 0.4158], ["Ga", 0.0, 0.8333, 0.4158], ["Ga", 1.0, 0.3333, 0.4158], ["N", 0.0, 0.5, 0.4026], ["N", 0.1667, 0.8333, 0.4026], ["N", 0.0, 0.0, 0.4026], ["N", 0.1667, 0.3333, 0.4026], ["N", 0.3333, 0.6667, 0.4026], ["N", 0.3333, 0.1667, 0.4026], ["N", 0.5, 0.5, 0.4026], ["N", 0.6667, 0.8333, 0.4026], ["N", 0.5, 0.0, 0.4026], ["N", 0.6667, 0.3333, 0.4026], ["N", 0.8333, 0.6667, 0.4026], ["N", 0.8333, 0.1667, 0.4026], ["Ga", 0.0, 0.5, 0.3625], ["Ga", 0.1667, 0.8333, 0.3625], ["Ga", 0.0, 0.0, 0.3625], ["Ga", 0.1667, 0.3333, 0.3625], ["Ga", 0.3333, 0.6667, 0.3625], ["Ga", 0.3333, 0.1667, 0.3625], ["Ga", 0.5, 0.5, 0.3625], ["Ga", 0.6667, 0.8333, 0.3625], ["Ga", 0.5, 0.0, 0.3625], ["Ga", 0.6667, 0.3333, 0.3625], ["Ga", 0.8333, 0.6667, 0.3625], ["Ga", 0.8333, 0.1667, 0.3625], ["N", 0.1667, 0.6667, 0.3493], ["N", 0.3333, 1.0, 0.3493], ["N", 0.1667, 0.1667, 0.3493], ["N", 0.3333, 0.5, 0.3493], ["N", 0.5, 0.8333, 0.3493], ["N", 0.5, 0.3333, 0.3493], ["N", 0.6667, 0.6667, 0.3493], ["N", 0.8333, 1.0, 0.3493], ["N", 0.6667, 0.1667, 0.3493], ["N", 0.8333, 0.5, 0.3493], ["N", 0.0, 0.8333, 0.3493], ["N", 1.0, 0.3333, 0.3493], ["H", 0.3333, 1.0, 0.3284], ["H", 0.1667, 0.1667, 0.3284], ["H", 0.3333, 0.5, 0.3284], ["H", 0.5, 0.8333, 0.3284], ["H", 0.6667, 0.6667, 0.3284], ["H", 0.6667, 0.1667, 0.3284], ["H", 0.8333, 0.5, 0.3284], ["H", 0.0, 0.8333, 0.3284], ["H", 1.0, 0.3333, 0.3284], ["Ga", 0.0024, 0.5011, 0.0045], ["Ga", 0.1713, 0.8309, 0.9999], ["Ga", 0.0044, 0.9951, 0.9993], ["Ga", 0.1662, 0.3361, 0.0015], ["Ga", 0.3419, 0.6695, 0.9981], ["Ga", 0.3276, 0.1669, 0.9966], ["Ga", 0.5045, 0.5013, 0.9998], ["Ga", 0.6721, 0.8362, 0.0003], ["Ga", 0.501, 0.0068, 0.998], ["Ga", 0.6671, 0.3326, 0.0018], ["Ga", 0.8396, 0.668, 0.0005], ["Ga", 0.8336, 0.1631, 0.0028], ["N", 0.1741, 0.663, 0.0137], ["N", 0.3333, 0.005, 0.0124], ["N", 0.1659, 0.1688, 0.0125], ["N", 0.3367, 0.5011, 0.0126], ["N", 0.5038, 0.8386, 0.0121], ["N", 0.4978, 0.3311, 0.0119], ["N", 0.6721, 0.668, 0.013], ["N", 0.8375, 0.9982, 0.0134], ["N", 0.6688, 0.1675, 0.0136], ["N", 0.8337, 0.4997, 0.0146], ["N", 0.0043, 0.8297, 0.014], ["N", 0.9992, 0.3322, 0.015], ["Ga", 0.169, 0.6674, 0.0536], ["Ga", 0.3335, 0.0014, 0.0523], ["Ga", 0.1671, 0.1664, 0.0527], ["Ga", 0.334, 0.501, 0.0529], ["Ga", 0.5003, 0.8344, 0.0525], ["Ga", 0.4984, 0.3323, 0.0527], ["Ga", 0.6677, 0.6669, 0.0531], ["Ga", 0.8342, 0.999, 0.0534], ["Ga", 0.6662, 0.1661, 0.0535], ["Ga", 0.8329, 0.5003, 0.0542], ["Ga", 0.0008, 0.8328, 0.0533], ["Ga", 0.0001, 0.3329, 0.0545], ["N", 0.0, 0.5, 0.0664], ["N", 0.1667, 0.8333, 0.0664], ["N", 0.0, 0.0, 0.0664], ["N", 0.1667, 0.3333, 0.0664], ["N", 0.3333, 0.6667, 0.0664], ["N", 0.3333, 0.1667, 0.0664], ["N", 0.5, 0.5, 0.0664], ["N", 0.6667, 0.8333, 0.0664], ["N", 0.5, 0.0, 0.0664], ["N", 0.6667, 0.3333, 0.0664], ["N", 0.8333, 0.6667, 0.0664], ["N", 0.8333, 0.1667, 0.0664], ["Ga", 0.0, 0.5, 0.1066], ["Ga", 0.1667, 0.8333, 0.1066], ["Ga", 0.0, 0.0, 0.1066], ["Ga", 0.1667, 0.3333, 0.1066], ["Ga", 0.3333, 0.6667, 0.1066], ["Ga", 0.3333, 0.1667, 0.1066], ["Ga", 0.5, 0.5, 0.1066], ["Ga", 0.6667, 0.8333, 0.1066], ["Ga", 0.5, 0.0, 0.1066], ["Ga", 0.6667, 0.3333, 0.1066], ["Ga", 0.8333, 0.6667, 0.1066], ["Ga", 0.8333, 0.1667, 0.1066], ["N", 0.1667, 0.6667, 0.1197], ["N", 0.3333, 1.0, 0.1197], ["N", 0.1667, 0.1667, 0.1197], ["N", 0.3333, 0.5, 0.1197], ["N", 0.5, 0.8333, 0.1197], ["N", 0.5, 0.3333, 0.1197], ["N", 0.6667, 0.6667, 0.1197], ["N", 0.8333, 1.0, 0.1197], ["N", 0.6667, 0.1667, 0.1197], ["N", 0.8333, 0.5, 0.1197], ["N", 0.0, 0.8333, 0.1197], ["N", 1.0, 0.3333, 0.1197], ["Ga", 0.1667, 0.6667, 0.1598], ["Ga", 0.3333, 1.0, 0.1598], ["Ga", 0.1667, 0.1667, 0.1598], ["Ga", 0.3333, 0.5, 0.1598], ["Ga", 0.5, 0.8333, 0.1598], ["Ga", 0.5, 0.3333, 0.1598], ["Ga", 0.6667, 0.6667, 0.1598], ["Ga", 0.8333, 1.0, 0.1598], ["Ga", 0.6667, 0.1667, 0.1598], ["Ga", 0.8333, 0.5, 0.1598], ["Ga", 0.0, 0.8333, 0.1598], ["Ga", 1.0, 0.3333, 0.1598], ["N", 0.0, 0.5, 0.173], ["N", 0.1667, 0.8333, 0.173], ["N", 0.0, 0.0, 0.173], ["N", 0.1667, 0.3333, 0.173], ["N", 0.3333, 0.6667, 0.173], ["N", 0.3333, 0.1667, 0.173], ["N", 0.5, 0.5, 0.173], ["N", 0.6667, 0.8333, 0.173], ["N", 0.5, 0.0, 0.173], ["N", 0.6667, 0.3333, 0.173], ["N", 0.8333, 0.6667, 0.173], ["N", 0.8333, 0.1667, 0.173], ["Ga", 0.0, 0.5, 0.2131], ["Ga", 0.1667, 0.8333, 0.2131], ["Ga", 0.0, 0.0, 0.2131], ["Ga", 0.1667, 0.3333, 0.2131], ["Ga", 0.3333, 0.6667, 0.2131], ["Ga", 0.3333, 0.1667, 0.2131], ["Ga", 0.5, 0.5, 0.2131], ["Ga", 0.6667, 0.8333, 0.2131], ["Ga", 0.5, 0.0, 0.2131], ["Ga", 0.6667, 0.3333, 0.2131], ["Ga", 0.8333, 0.6667, 0.2131], ["Ga", 0.8333, 0.1667, 0.2131], ["N", 0.1667, 0.6667, 0.2263], ["N", 0.3333, 1.0, 0.2263], ["N", 0.1667, 0.1667, 0.2263], ["N", 0.3333, 0.5, 0.2263], ["N", 0.5, 0.8333, 0.2263], ["N", 0.5, 0.3333, 0.2263], ["N", 0.6667, 0.6667, 0.2263], ["N", 0.8333, 1.0, 0.2263], ["N", 0.6667, 0.1667, 0.2263], ["N", 0.8333, 0.5, 0.2263], ["N", 0.0, 0.8333, 0.2263], ["N", 1.0, 0.3333, 0.2263], ["H", 0.3333, 1.0, 0.2472], ["H", 0.1667, 0.1667, 0.2472], ["H", 0.3333, 0.5, 0.2472], ["H", 0.5, 0.8333, 0.2472], ["H", 0.6667, 0.6667, 0.2472], ["H", 0.6667, 0.1667, 0.2472], ["H", 0.8333, 0.5, 0.2472], ["H", 0.0, 0.8333, 0.2472], ["H", 1.0, 0.3333, 0.2472], ["Ca", 0.1747, 0.1794, 0.6368], ["O", 0.2844, 0.1475, 0.6768], ["O", 0.1857, 0.7945, 0.9648], ["O", 0.2257, 0.414, 0.8012], ["Ca", 0.6214, 0.8447, 0.7405], ["O", 0.8309, 0.9942, 0.7722], ["O", 0.2711, 0.5468, 0.8874], ["O", 0.8633, 0.6385, 0.9625], ["O", 0.6782, 0.8266, 0.9615], ["O", 0.7551, 0.7413, 0.8671], ["Si", 0.8314, 0.4887, 0.9518], ["Ca", 0.1634, 0.3043, 0.7583], ["O", 0.6832, 0.2181, 0.9039], ["O", 0.7249, 0.5455, 0.8349], ["Ca", 0.4236, 0.463, 0.874], ["O", 0.4121, 0.0353, 0.8454], ["Ca", 0.5194, 0.6428, 0.6323], ["O", 0.7153, 0.3301, 0.719], ["Ca", 0.9963, 0.8112, 0.638], ["O", 0.5067, 0.0413, 0.9618], ["O", 0.0078, 0.9905, 0.6138], ["O", 0.2801, 0.2944, 0.8452], ["O", 0.9604, 0.3197, 0.9206], ["Ca", 0.3205, 0.6349, 0.7203], ["O", 0.829, 0.0433, 0.7201], ["Ca", 0.3618, 0.8556, 0.9385], ["O", 0.8131, 0.3435, 0.6686], ["O", 0.4395, 0.6804, 0.7624], ["O", 0.3175, 0.7553, 0.8505], ["O", 0.1857, 0.8419, 0.6142], ["Ca", 0.5941, 0.0357, 0.6242], ["O", 0.0101, 0.1704, 0.6651], ["Ca", 0.8208, 0.0043, 0.8182], ["O", 0.882, 0.857, 0.6706], ["Si", 0.9066, 0.8834, 0.8755], ["Ca", 0.7123, 0.6719, 0.69], ["O", 0.4415, 0.8855, 0.719], ["O", 0.5146, 0.0472, 0.6647], ["O", 0.3429, 0.0845, 0.7721], ["Ca", 0.3787, 0.6419, 0.8062], ["O", 0.0769, 0.8944, 0.7846], ["O", 0.6327, 0.2683, 0.6122], ["O", 0.018, 0.2018, 0.8298], ["Ca", 0.9662, 0.7429, 0.8164], ["O", 0.1188, 0.0821, 0.7463], ["O", 0.4328, 0.8306, 0.8971], ["Ca", 0.3058, 0.458, 0.9311], ["O", 0.8477, 0.4789, 0.9189], ["O", 0.0246, 0.891, 0.8546], ["O", 0.1239, 0.1903, 0.9193], ["Ca", 0.5215, 0.5292, 0.7565], ["O", 0.5155, 0.5358, 0.9627], ["Ca", 0.3115, 0.9522, 0.6912], ["O", 0.3957, 0.6817, 0.9597], ["O", 0.603, 0.9589, 0.8441], ["Ca", 0.0488, 0.8174, 0.9364], ["O", 0.0134, 0.9667, 0.9634], ["Ca", 0.9147, 0.8494, 0.751], ["Si", 0.6886, 0.6724, 0.8368], ["Ca", 0.0425, 0.2498, 0.8758], ["O", 0.896, 0.3476, 0.872], ["O", 0.7026, 0.699, 0.7346], ["Si", 0.7011, 0.445, 0.8069], ["O", 0.948, 0.269, 0.7551], ["Ca", 0.5238, 0.2081, 0.9344], ["Si", 0.2892, 0.7035, 0.884], ["Ca", 0.8901, 0.4345, 0.7507], ["O", 0.9939, 0.5091, 0.6155], ["O", 0.7945, 0.6518, 0.6153], ["O", 0.3883, 0.3153, 0.9111], ["O", 0.3554, 0.2104, 0.6129], ["Ca", 0.8974, 0.012, 0.9352], ["O", 0.0604, 0.8241, 0.7177], ["Ca", 0.6174, 0.8334, 0.8817], ["Si", 0.1832, 0.0499, 0.7734], ["Si", 0.0419, 0.6836, 0.7035], ["O", 0.3286, 0.429, 0.7293], ["O", 0.1388, 0.3741, 0.9641], ["O", 0.6247, 0.4222, 0.6755], ["Si", 0.2599, 0.1764, 0.9267], ["O", 0.482, 0.6024, 0.6761], ["Si", 0.9827, 0.326, 0.9537], ["Ca", 0.0312, 0.0446, 0.6976], ["O", 0.3205, 0.2053, 0.9592], ["Ca", 0.4412, 0.9574, 0.7626], ["O", 0.9556, 0.4552, 0.9648], ["O", 0.8651, 0.0076, 0.874], ["Ca", 0.7867, 0.4609, 0.6318], ["O", 0.872, 0.5809, 0.6947], ["O", 0.6868, 0.3629, 0.9635], ["O", 0.8217, 0.1533, 0.6144], ["Ca", 0.1957, 0.6729, 0.6346], ["O", 0.8458, 0.5295, 0.7897], ["Si", 0.7541, 0.4116, 0.6904], ["O", 0.8679, 0.175, 0.9649], ["O", 0.0823, 0.5891, 0.7231], ["Ca", 0.6705, 0.1888, 0.8562], ["Ca", 0.4213, 0.2058, 0.8124], ["O", 0.3659, 0.6805, 0.6124], ["O", 0.1673, 0.355, 0.6152], ["Ca", 0.4775, 0.2143, 0.6485], ["Ca", 0.6579, 0.1037, 0.7028], ["O", 0.1703, 0.7326, 0.8967], ["Si", 0.1773, 0.2748, 0.8194], ["O", 0.1966, 0.1691, 0.797], ["O", 0.5605, 0.4253, 0.7922], ["O", 0.6516, 0.8572, 0.6147], ["Si", 0.8429, 0.3436, 0.9026], ["O", 0.6582, 0.292, 0.8189], ["O", 0.2662, 0.0374, 0.9173], ["O", 0.5392, 0.6631, 0.917], ["O", 0.5274, 0.6295, 0.8404], ["O", 0.414, 0.8664, 0.8042], ["Ca", 0.3915, 0.3797, 0.6911], ["Ca", 0.9793, 0.3207, 0.6415], ["Si", 0.4394, 0.9085, 0.8358], ["Si", 0.8289, 0.1078, 0.7509], ["O", 0.6708, 0.0848, 0.7528], ["O", 0.7784, 0.7821, 0.8133], ["Ca", 0.2256, 0.9389, 0.8756], ["Ca", 0.845, 0.9865, 0.6406], ["O", 0.9313, 0.867, 0.907], ["Si", 0.5453, 0.6848, 0.9495], ["O", 0.1333, 0.7315, 0.6749]]}, "structure_after_r2scan": {"lattice_angstrom": [[9.567, 5.524, 0.0], [-9.567, 5.524, 0.0], [0.0, 0.0, 48.744]], "sites_fractional": [["Ga", 0.0014, 0.5038, 0.5781], ["Ga", 0.1679, 0.8341, 0.5776], ["Ga", 0.0035, 0.0003, 0.5766], ["Ga", 0.1649, 0.3345, 0.5786], ["Ga", 0.3344, 0.6658, 0.5776], ["Ga", 0.3319, 0.1723, 0.5777], ["Ga", 0.4987, 0.4992, 0.5679], ["Ga", 0.6665, 0.8428, 0.5772], ["Ga", 0.4943, 0.9979, 0.5649], ["Ga", 0.6597, 0.3236, 0.5759], ["Ga", 0.8275, 0.6672, 0.5773], ["Ga", 0.8389, 0.1685, 0.5763], ["N", 0.1689, 0.6675, 0.5633], ["N", 0.3298, 0.0044, 0.5621], ["N", 0.1663, 0.1696, 0.5628], ["N", 0.3312, 0.4992, 0.5624], ["N", 0.4973, 0.8314, 0.5614], ["N", 0.5004, 0.3331, 0.5614], ["N", 0.6636, 0.6725, 0.5628], ["N", 0.8358, 0.0007, 0.5627], ["N", 0.6676, 0.1629, 0.5613], ["N", 0.8286, 0.4974, 0.5642], ["N", 0.9985, 0.8297, 0.5632], ["N", 0.0004, 0.3378, 0.5631], ["Ga", 0.1664, 0.6664, 0.5235], ["Ga", 0.3287, 0.0003, 0.5217], ["Ga", 0.1659, 0.1675, 0.5233], ["Ga", 0.33, 0.4992, 0.5222], ["Ga", 0.4997, 0.8297, 0.5215], ["Ga", 0.4998, 0.3312, 0.5216], ["Ga", 0.6689, 0.6695, 0.5221], ["Ga", 0.8345, 0.0006, 0.523], ["Ga", 0.6703, 0.169, 0.5213], ["Ga", 0.8339, 0.5003, 0.5237], ["Ga", 0.9998, 0.8331, 0.5233], ["Ga", 0.0007, 0.3347, 0.5234], ["N", 0.0, 0.5, 0.5092], ["N", 0.1667, 0.8333, 0.5092], ["N", 0.0, 0.0, 0.5092], ["N", 0.1667, 0.3333, 0.5092], ["N", 0.3333, 0.6667, 0.5092], ["N", 0.3333, 0.1667, 0.5092], ["N", 0.5, 0.5, 0.5092], ["N", 0.6667, 0.8333, 0.5092], ["N", 0.5, 0.0, 0.5092], ["N", 0.6667, 0.3333, 0.5092], ["N", 0.8333, 0.6667, 0.5092], ["N", 0.8333, 0.1667, 0.5092], ["Ga", 0.0, 0.5, 0.469], ["Ga", 0.1667, 0.8333, 0.469], ["Ga", 0.0, 0.0, 0.469], ["Ga", 0.1667, 0.3333, 0.469], ["Ga", 0.3333, 0.6667, 0.469], ["Ga", 0.3333, 0.1667, 0.469], ["Ga", 0.5, 0.5, 0.469], ["Ga", 0.6667, 0.8333, 0.469], ["Ga", 0.5, 0.0, 0.469], ["Ga", 0.6667, 0.3333, 0.469], ["Ga", 0.8333, 0.6667, 0.469], ["Ga", 0.8333, 0.1667, 0.469], ["N", 0.1667, 0.6667, 0.4559], ["N", 0.3333, 1.0, 0.4559], ["N", 0.1667, 0.1667, 0.4559], ["N", 0.3333, 0.5, 0.4559], ["N", 0.5, 0.8333, 0.4559], ["N", 0.5, 0.3333, 0.4559], ["N", 0.6667, 0.6667, 0.4559], ["N", 0.8333, 1.0, 0.4559], ["N", 0.6667, 0.1667, 0.4559], ["N", 0.8333, 0.5, 0.4559], ["N", 0.0, 0.8333, 0.4559], ["N", 1.0, 0.3333, 0.4559], ["Ga", 0.1667, 0.6667, 0.4158], ["Ga", 0.3333, 1.0, 0.4158], ["Ga", 0.1667, 0.1667, 0.4158], ["Ga", 0.3333, 0.5, 0.4158], ["Ga", 0.5, 0.8333, 0.4158], ["Ga", 0.5, 0.3333, 0.4158], ["Ga", 0.6667, 0.6667, 0.4158], ["Ga", 0.8333, 1.0, 0.4158], ["Ga", 0.6667, 0.1667, 0.4158], ["Ga", 0.8333, 0.5, 0.4158], ["Ga", 0.0, 0.8333, 0.4158], ["Ga", 1.0, 0.3333, 0.4158], ["N", 0.0, 0.5, 0.4026], ["N", 0.1667, 0.8333, 0.4026], ["N", 0.0, 0.0, 0.4026], ["N", 0.1667, 0.3333, 0.4026], ["N", 0.3333, 0.6667, 0.4026], ["N", 0.3333, 0.1667, 0.4026], ["N", 0.5, 0.5, 0.4026], ["N", 0.6667, 0.8333, 0.4026], ["N", 0.5, 0.0, 0.4026], ["N", 0.6667, 0.3333, 0.4026], ["N", 0.8333, 0.6667, 0.4026], ["N", 0.8333, 0.1667, 0.4026], ["Ga", 0.0, 0.5, 0.3625], ["Ga", 0.1667, 0.8333, 0.3625], ["Ga", 0.0, 0.0, 0.3625], ["Ga", 0.1667, 0.3333, 0.3625], ["Ga", 0.3333, 0.6667, 0.3625], ["Ga", 0.3333, 0.1667, 0.3625], ["Ga", 0.5, 0.5, 0.3625], ["Ga", 0.6667, 0.8333, 0.3625], ["Ga", 0.5, 0.0, 0.3625], ["Ga", 0.6667, 0.3333, 0.3625], ["Ga", 0.8333, 0.6667, 0.3625], ["Ga", 0.8333, 0.1667, 0.3625], ["N", 0.1667, 0.6667, 0.3493], ["N", 0.3333, 1.0, 0.3493], ["N", 0.1667, 0.1667, 0.3493], ["N", 0.3333, 0.5, 0.3493], ["N", 0.5, 0.8333, 0.3493], ["N", 0.5, 0.3333, 0.3493], ["N", 0.6667, 0.6667, 0.3493], ["N", 0.8333, 1.0, 0.3493], ["N", 0.6667, 0.1667, 0.3493], ["N", 0.8333, 0.5, 0.3493], ["N", 0.0, 0.8333, 0.3493], ["N", 1.0, 0.3333, 0.3493], ["H", 0.3333, 1.0, 0.3284], ["H", 0.1667, 0.1667, 0.3284], ["H", 0.3333, 0.5, 0.3284], ["H", 0.5, 0.8333, 0.3284], ["H", 0.6667, 0.6667, 0.3284], ["H", 0.6667, 0.1667, 0.3284], ["H", 0.8333, 0.5, 0.3284], ["H", 0.0, 0.8333, 0.3284], ["H", 1.0, 0.3333, 0.3284], ["Ga", 0.0018, 0.5009, 0.0044], ["Ga", 0.1704, 0.8306, 0.9999], ["Ga", 0.0028, 0.9948, 0.9987], ["Ga", 0.1661, 0.3367, 0.001], ["Ga", 0.3412, 0.669, 0.998], ["Ga", 0.3266, 0.167, 0.9965], ["Ga", 0.5037, 0.5014, 0.9998], ["Ga", 0.671, 0.8357, 0.9999], ["Ga", 0.5001, 0.006, 0.9979], ["Ga", 0.6665, 0.3325, 0.0018], ["Ga", 0.8385, 0.6678, 0.0005], ["Ga", 0.8336, 0.163, 0.0023], ["N", 0.1735, 0.6627, 0.0136], ["N", 0.3326, 0.0051, 0.0123], ["N", 0.1647, 0.1687, 0.0122], ["N", 0.3359, 0.501, 0.0126], ["N", 0.5032, 0.838, 0.0121], ["N", 0.4973, 0.3311, 0.0119], ["N", 0.6715, 0.6681, 0.013], ["N", 0.8364, 0.9979, 0.0132], ["N", 0.6689, 0.1675, 0.0133], ["N", 0.8336, 0.4997, 0.0145], ["N", 0.0035, 0.83, 0.0138], ["N", 0.9992, 0.3324, 0.0147], ["Ga", 0.169, 0.6673, 0.0535], ["Ga", 0.3334, 0.0015, 0.0523], ["Ga", 0.1667, 0.1665, 0.0525], ["Ga", 0.3337, 0.5008, 0.0529], ["Ga", 0.5002, 0.8344, 0.0524], ["Ga", 0.4982, 0.3323, 0.0526], ["Ga", 0.6676, 0.6671, 0.0531], ["Ga", 0.834, 0.9989, 0.0532], ["Ga", 0.6662, 0.166, 0.0533], ["Ga", 0.8329, 0.5004, 0.0542], ["Ga", 0.0007, 0.833, 0.0532], ["Ga", 0.0002, 0.3328, 0.0543], ["N", 0.0, 0.5, 0.0664], ["N", 0.1667, 0.8333, 0.0664], ["N", 0.0, 0.0, 0.0664], ["N", 0.1667, 0.3333, 0.0664], ["N", 0.3333, 0.6667, 0.0664], ["N", 0.3333, 0.1667, 0.0664], ["N", 0.5, 0.5, 0.0664], ["N", 0.6667, 0.8333, 0.0664], ["N", 0.5, 0.0, 0.0664], ["N", 0.6667, 0.3333, 0.0664], ["N", 0.8333, 0.6667, 0.0664], ["N", 0.8333, 0.1667, 0.0664], ["Ga", 0.0, 0.5, 0.1066], ["Ga", 0.1667, 0.8333, 0.1066], ["Ga", 0.0, 0.0, 0.1066], ["Ga", 0.1667, 0.3333, 0.1066], ["Ga", 0.3333, 0.6667, 0.1066], ["Ga", 0.3333, 0.1667, 0.1066], ["Ga", 0.5, 0.5, 0.1066], ["Ga", 0.6667, 0.8333, 0.1066], ["Ga", 0.5, 0.0, 0.1066], ["Ga", 0.6667, 0.3333, 0.1066], ["Ga", 0.8333, 0.6667, 0.1066], ["Ga", 0.8333, 0.1667, 0.1066], ["N", 0.1667, 0.6667, 0.1197], ["N", 0.3333, 1.0, 0.1197], ["N", 0.1667, 0.1667, 0.1197], ["N", 0.3333, 0.5, 0.1197], ["N", 0.5, 0.8333, 0.1197], ["N", 0.5, 0.3333, 0.1197], ["N", 0.6667, 0.6667, 0.1197], ["N", 0.8333, 1.0, 0.1197], ["N", 0.6667, 0.1667, 0.1197], ["N", 0.8333, 0.5, 0.1197], ["N", 0.0, 0.8333, 0.1197], ["N", 1.0, 0.3333, 0.1197], ["Ga", 0.1667, 0.6667, 0.1598], ["Ga", 0.3333, 1.0, 0.1598], ["Ga", 0.1667, 0.1667, 0.1598], ["Ga", 0.3333, 0.5, 0.1598], ["Ga", 0.5, 0.8333, 0.1598], ["Ga", 0.5, 0.3333, 0.1598], ["Ga", 0.6667, 0.6667, 0.1598], ["Ga", 0.8333, 1.0, 0.1598], ["Ga", 0.6667, 0.1667, 0.1598], ["Ga", 0.8333, 0.5, 0.1598], ["Ga", 0.0, 0.8333, 0.1598], ["Ga", 1.0, 0.3333, 0.1598], ["N", 0.0, 0.5, 0.173], ["N", 0.1667, 0.8333, 0.173], ["N", 0.0, 0.0, 0.173], ["N", 0.1667, 0.3333, 0.173], ["N", 0.3333, 0.6667, 0.173], ["N", 0.3333, 0.1667, 0.173], ["N", 0.5, 0.5, 0.173], ["N", 0.6667, 0.8333, 0.173], ["N", 0.5, 0.0, 0.173], ["N", 0.6667, 0.3333, 0.173], ["N", 0.8333, 0.6667, 0.173], ["N", 0.8333, 0.1667, 0.173], ["Ga", 0.0, 0.5, 0.2131], ["Ga", 0.1667, 0.8333, 0.2131], ["Ga", 0.0, 0.0, 0.2131], ["Ga", 0.1667, 0.3333, 0.2131], ["Ga", 0.3333, 0.6667, 0.2131], ["Ga", 0.3333, 0.1667, 0.2131], ["Ga", 0.5, 0.5, 0.2131], ["Ga", 0.6667, 0.8333, 0.2131], ["Ga", 0.5, 0.0, 0.2131], ["Ga", 0.6667, 0.3333, 0.2131], ["Ga", 0.8333, 0.6667, 0.2131], ["Ga", 0.8333, 0.1667, 0.2131], ["N", 0.1667, 0.6667, 0.2263], ["N", 0.3333, 1.0, 0.2263], ["N", 0.1667, 0.1667, 0.2263], ["N", 0.3333, 0.5, 0.2263], ["N", 0.5, 0.8333, 0.2263], ["N", 0.5, 0.3333, 0.2263], ["N", 0.6667, 0.6667, 0.2263], ["N", 0.8333, 1.0, 0.2263], ["N", 0.6667, 0.1667, 0.2263], ["N", 0.8333, 0.5, 0.2263], ["N", 0.0, 0.8333, 0.2263], ["N", 1.0, 0.3333, 0.2263], ["H", 0.3333, 1.0, 0.2472], ["H", 0.1667, 0.1667, 0.2472], ["H", 0.3333, 0.5, 0.2472], ["H", 0.5, 0.8333, 0.2472], ["H", 0.6667, 0.6667, 0.2472], ["H", 0.6667, 0.1667, 0.2472], ["H", 0.8333, 0.5, 0.2472], ["H", 0.0, 0.8333, 0.2472], ["H", 1.0, 0.3333, 0.2472], ["Ca", 0.1726, 0.1825, 0.6389], ["O", 0.2915, 0.1672, 0.6775], ["O", 0.1787, 0.7913, 0.9648], ["O", 0.2283, 0.4066, 0.7981], ["Ca", 0.5637, 0.8003, 0.7197], ["O", 0.8332, 0.0206, 0.7754], ["O", 0.2597, 0.5344, 0.8866], ["O", 0.8585, 0.6363, 0.9626], ["O", 0.6758, 0.8252, 0.9613], ["O", 0.75, 0.7405, 0.8655], ["Si", 0.8281, 0.4871, 0.9518], ["Ca", 0.1268, 0.2758, 0.757], ["O", 0.6787, 0.22, 0.9046], ["O", 0.6929, 0.5316, 0.8347], ["Ca", 0.4235, 0.4489, 0.8713], ["O", 0.3994, 0.0298, 0.8485], ["Ca", 0.5364, 0.6661, 0.6361], ["O", 0.7133, 0.3414, 0.7159], ["Ca", 0.995, 0.8127, 0.6375], ["O", 0.5026, 0.037, 0.9617], ["O", 0.0124, 0.9962, 0.6137], ["O", 0.2947, 0.2885, 0.8409], ["O", 0.9561, 0.3198, 0.9202], ["Ca", 0.2534, 0.6103, 0.7284], ["O", 0.8113, 0.9928, 0.7213], ["Ca", 0.354, 0.8522, 0.9382], ["O", 0.7976, 0.3311, 0.666], ["O", 0.408, 0.6899, 0.7639], ["O", 0.3078, 0.7484, 0.8513], ["O", 0.1896, 0.8442, 0.6143], ["Ca", 0.6058, 0.057, 0.6247], ["O", 0.99, 0.1704, 0.6669], ["Ca", 0.8261, 0.0068, 0.8202], ["O", 0.8749, 0.8595, 0.6672], ["Si", 0.9013, 0.8832, 0.8736], ["Ca", 0.7351, 0.6827, 0.6929], ["O", 0.376, 0.8339, 0.718], ["O", 0.5309, 0.0557, 0.6668], ["O", 0.3204, 0.0515, 0.7698], ["Ca", 0.353, 0.6419, 0.808], ["O", 0.0485, 0.8791, 0.7823], ["O", 0.6327, 0.2757, 0.6121], ["O", 0.0289, 0.2075, 0.8302], ["Ca", 0.9515, 0.7324, 0.8147], ["O", 0.1065, 0.0699, 0.7441], ["O", 0.4225, 0.8152, 0.8981], ["Ca", 0.3058, 0.4562, 0.9298], ["O", 0.8452, 0.4808, 0.9189], ["O", 0.0149, 0.8924, 0.8515], ["O", 0.1208, 0.1892, 0.919], ["Ca", 0.4819, 0.5305, 0.7615], ["O", 0.5138, 0.5344, 0.9627], ["Ca", 0.3297, 0.9653, 0.6923], ["O", 0.3938, 0.681, 0.9597], ["O", 0.5916, 0.9562, 0.8453], ["Ca", 0.0414, 0.814, 0.9365], ["O", 0.0053, 0.9636, 0.9628], ["Ca", 0.8636, 0.8416, 0.7538], ["Si", 0.6743, 0.6697, 0.8357], ["Ca", 0.0377, 0.2565, 0.8753], ["O", 0.8872, 0.3468, 0.8717], ["O", 0.6601, 0.6749, 0.7359], ["Si", 0.6797, 0.4321, 0.807], ["O", 0.9129, 0.2496, 0.7448], ["Ca", 0.5183, 0.2047, 0.9347], ["Si", 0.2784, 0.6927, 0.8845], ["Ca", 0.8602, 0.4234, 0.751], ["O", 0.0013, 0.5211, 0.616], ["O", 0.7928, 0.6581, 0.6141], ["O", 0.3845, 0.3099, 0.9103], ["O", 0.347, 0.2032, 0.6135], ["Ca", 0.894, 0.0108, 0.9334], ["O", 0.9747, 0.7959, 0.7163], ["Ca", 0.6047, 0.8223, 0.8806], ["Si", 0.1656, 0.0301, 0.7709], ["Si", 0.0157, 0.689, 0.7024], ["O", 0.2985, 0.4269, 0.7307], ["O", 0.1387, 0.3755, 0.9635], ["O", 0.6173, 0.4255, 0.6727], ["Si", 0.2558, 0.1732, 0.9265], ["O", 0.5092, 0.639, 0.6809], ["Si", 0.9821, 0.3263, 0.9532], ["Ca", 0.0175, 0.0305, 0.6981], ["O", 0.3171, 0.204, 0.959], ["Ca", 0.427, 0.9196, 0.7616], ["O", 0.9526, 0.4536, 0.9646], ["O", 0.8581, 0.0063, 0.8734], ["Ca", 0.7893, 0.4715, 0.6308], ["O", 0.871, 0.5782, 0.6841], ["O", 0.684, 0.3606, 0.9634], ["O", 0.8277, 0.1647, 0.6135], ["Ca", 0.2028, 0.686, 0.6373], ["O", 0.8291, 0.5177, 0.7914], ["Si", 0.7458, 0.4128, 0.6865], ["O", 0.8687, 0.1747, 0.9644], ["O", 0.0381, 0.5897, 0.724], ["Ca", 0.6547, 0.1834, 0.8574], ["Ca", 0.4063, 0.1804, 0.8096], ["O", 0.3612, 0.669, 0.6142], ["O", 0.1617, 0.3479, 0.6152], ["Ca", 0.4747, 0.2182, 0.649], ["Ca", 0.7206, 0.1454, 0.6973], ["O", 0.1606, 0.723, 0.8974], ["Si", 0.1829, 0.2689, 0.8171], ["O", 0.1849, 0.1544, 0.7945], ["O", 0.5434, 0.406, 0.79], ["O", 0.6489, 0.8691, 0.6138], ["Si", 0.8383, 0.3447, 0.9025], ["O", 0.6422, 0.2817, 0.8196], ["O", 0.2607, 0.0327, 0.9177], ["O", 0.5371, 0.6591, 0.917], ["O", 0.5158, 0.6348, 0.8407], ["O", 0.3966, 0.8696, 0.8061], ["Ca", 0.4018, 0.4004, 0.6951], ["Ca", 0.9821, 0.3282, 0.6406], ["Si", 0.4279, 0.9062, 0.8377], ["Si", 0.8008, 0.0813, 0.7481], ["O", 0.6433, 0.0543, 0.744], ["O", 0.7632, 0.7742, 0.8115], ["Ca", 0.205, 0.9287, 0.8762], ["Ca", 0.8462, 0.9935, 0.6388], ["O", 0.9406, 0.8707, 0.9045], ["Si", 0.5424, 0.6829, 0.9494], ["O", 0.1305, 0.7592, 0.6773]]}, "definitions": "The barrier for holes is the channel's valence edge less the insulator's, and that for electrons is the insulator's conduction edge less the channel's. By our own rule, the glass's valence edge passes over one filled level for every 20 anions, which in oxides usually puts it 0.2 to 0.7 eV under the highest, and with nitrogen can put it further. Its conduction edge passes over up to as many empty levels that are spread over fewer than ten atoms.", "run_times": ["r²SCAN and HSE06 on the channel's crystal (4 atoms): 11 s on 16 vCPUs (Intel Xeon).", "melt, quench and vibrations of the glass with PET-MAD, 6 runs (115 atoms): 1,193 to 2,113 s each on 4 vCPUs (Intel Xeon).", "r²SCAN relaxation of the glass in the DFT code, 6 runs (115 atoms): 186 to 749 s each on 16 vCPUs (AMD EPYC).", "levels of the glass in the DFT code, once with HSE06 and twice with dielectric-dependent PBE0, 6 runs (115 atoms): 310 to 515 s each on 16 vCPUs (AMD EPYC).", "melt and quench of the insulator on the channel with PET-MAD, 10 runs (292 atoms): 948 to 1,615 s each on 16 vCPUs (AMD EPYC, Intel Xeon).", "r²SCAN relaxation of the stack in the DFT code, 10 runs (382 atoms): 313 to 1,161 s each on 16 vCPUs (Intel Xeon)."]}